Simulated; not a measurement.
{"formula": "Nb4CoGa", "space_group": "P4/mcc", "property": "electric field gradients and quadrupole couplings", "method": {"name": "r²SCAN", "program": "dft", "known_error": "In our tests on 74 crystals, 83 quadrupole couplings of various elements lay typically 10% from the measured ones, and within 25% four times in five, though small ones can be far off."}, "notes": ["The gradients are for atoms at rest. Vzz is the tensor's principal value of largest size. A coupling is the size of eQVzz/h, for the isotope's tabulated quadrupole moment Q (Stone, IAEA, INDC(NDS)-0833, 2021).", "The remaining notes are on the crystal's structure and ground state.", "r²SCAN puts the magnetic metals Cr, Fe and Co too low in energy beside many of their compounds, so one that has been made can seem unstable, most of all where that element is among its competing phases."], "caution": "Some of these results are doubtful; see the notes after them.", "structure": {"cell": {"a": 6.223, "c": 5.058}, "sites": [["Nb", "8m", 0.145, 0.3314, 0], ["Co", "2a", 0, 0, 0.25], ["Ga", "2c", 0.5, 0.5, 0.25]], "relaxed_in": "r²SCAN", "starting_structure": "a calculated one from the Alexandria database"}, "values": {"sites": {"Nb": {"Vzz_1e21_V_per_m2": 5.55, "asymmetry": 0.37, "isotope": "93Nb", "quadrupole_coupling_size_MHz": 42.9, "highest_NQR_line_MHz": 7.07}, "Co": {"Vzz_1e21_V_per_m2": 3.07, "asymmetry": 0.0, "isotope": "59Co", "quadrupole_coupling_size_MHz": 31.2, "highest_NQR_line_MHz": 6.68}, "Ga": {"Vzz_1e21_V_per_m2": 5.08, "asymmetry": 0.0, "Vzz_axis": "along c (towards a neighbouring Ga)", "isotope": "69Ga", "quadrupole_coupling_size_MHz": 21.0, "highest_NQR_line_MHz": 10.5}}}, "ground_state": {"method": "r²SCAN", "program": "dft", "energy_above_hull_meV_per_atom": 32, "magnetic_order": "none"}, "notes_on_the_results": {"notes": ["By Löwdin's projections, Ga's p orbital along the axis of Vzz holds 0.75 electrons, and the two across it 0.93 each on average. These counts move charge from anions to cations, so they compare only between sites with like neighbours, and to about 0.03 electron. In our tests an imbalance of under 0.2 electron followed the gradient poorly.", "At Nb and Co, a coarser mesh of k-points may change the gradient by up to a quarter, or by 0.04 × 10²¹ V/m² where it is small."]}, "run_times": {"this_property": ["r²SCAN single point with electric field gradients (12 atoms, 900 k-points): 13 s on 16 vCPUs (AMD EPYC).", "r²SCAN single point with electric field gradients (12 atoms, 432 k-points): 23 s on 4 vCPUs (AMD EPYC).", "r²SCAN single point (12 atoms, 432 k-points): 30 s on 4 vCPUs (AMD EPYC).", "Together these used 7.0 vCPU-minutes."]}}